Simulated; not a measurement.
{"series": "Ions by the loss of X from Al(OH2)X2, in the gas", "what_changes": "the ligand X", "about": "These values are gathered from the members' own records, and the series may have further members that aren't given here. A pair of members is compared in the methods that have both. The methods disagree on it if two put it in opposite orders, each by more than any stated margin, and it's otherwise too close to tell if one is within that margin. Signs are counted likewise. A percentage is null where the mean size is within the margin. Agreement between methods doesn't show that they're right.", "quantities": [{"quantity": "the threshold at 0 K of dissociative attachment, with the electron on what is lost, in eV"}, {"quantity": "the threshold at 0 K of dissociative ionisation, in eV", "methods_and_checks": ["A threshold is the least energy that an electron has to bring for the parts at rest, with no barrier or resonance calculated, and a negative one means that the step gives out energy. Single points in PySCF, in a triple-zeta basis with diffuse functions (quadruple zeta for CCSD(T)), on ωB97X-D3(BJ) structures, with a shared spin–orbit shift and, unless the value is vertical, zero-point energy. A member may never have been made. Each ion has the lowest form that any start reached. Other isomers weren't searched for, and may lie lower. The check that follows covers only the members that are marked as within it. On 16 measured thresholds of dissociative ionisation (of halomethanes, three hydrides and three carbonyls), ωB97M-V is off by a mean of 0.25 eV (2.1%), which passes the limit of 3% that was set beforehand, as do its trends."], "members": [{"member": "e⁻ + AlH2(OH2) → AlH(OH2)⁺ + H + 2 e⁻ (X = H)", "ωB97M-V": 9.02, "PBE0-D3(BJ)": 9.05, "r²SCAN-D4": 9.13, "B2GP-PLYP-D3(BJ)": 8.98, "CCSD(T)": 9.15}, {"member": "e⁻ + AlMe2(OH2) → AlMe(OH2)⁺ + CH3 + 2 e⁻ (X = Me)", "ωB97M-V": 8.57, "PBE0-D3(BJ)": 8.6, "r²SCAN-D4": 8.52, "B2GP-PLYP-D3(BJ)": 8.51, "CCSD(T)": 8.67}, {"member": "e⁻ + AlCl2(OH2) → AlCl(OH2)⁺ + Cl + 2 e⁻ (X = Cl)", "ωB97M-V": 11.03, "PBE0-D3(BJ)": 11.09, "r²SCAN-D4": 11.15, "B2GP-PLYP-D3(BJ)": 10.98, "CCSD(T)": 11.09}], "agreement": {"margin": 0.05, "all methods": {"on_each_member's_sign": {"agree": 3, "disagree": 0}, "on_each_pair's_order": {"agree": 3, "disagree": 0}}, "PBE0-D3(BJ) against ωB97M-V": {"on_each_member's_sign": {"agree": 3, "disagree": 0}, "on_each_pair's_order": {"agree": 3, "disagree": 0}, "mean_difference": 0.04, "mean_absolute_difference_as_percent_of_the_mean_size": 0.4, "mean_absolute_difference_in_changes_between_members_as_percent_of_their_mean_size": 1.2}, "r²SCAN-D4 against ωB97M-V": {"on_each_member's_sign": {"agree": 3, "disagree": 0}, "on_each_pair's_order": {"agree": 3, "disagree": 0}, "mean_difference": 0.06, "mean_absolute_difference_as_percent_of_the_mean_size": 1.0, "mean_absolute_difference_in_changes_between_members_as_percent_of_their_mean_size": 6.9}, "B2GP-PLYP-D3(BJ) against ωB97M-V": {"on_each_member's_sign": {"agree": 3, "disagree": 0}, "on_each_pair's_order": {"agree": 3, "disagree": 0}, "mean_difference": -0.05, "mean_absolute_difference_as_percent_of_the_mean_size": 0.5, "mean_absolute_difference_in_changes_between_members_as_percent_of_their_mean_size": 0.8}, "CCSD(T) against ωB97M-V": {"on_each_member's_sign": {"agree": 3, "disagree": 0}, "on_each_pair's_order": {"agree": 3, "disagree": 0}, "mean_difference": 0.0967, "mean_absolute_difference_as_percent_of_the_mean_size": 1.0, "mean_absolute_difference_in_changes_between_members_as_percent_of_their_mean_size": 2.8}}}, {"quantity": "the threshold at 0 K of dissociative attachment, with the electron on what remains, in eV"}]}